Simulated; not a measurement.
{"formula": "Ca4Mn2O7", "space_group": "Cmce", "property": "band gap", "method": {"name": "HSE06, without phonons or spin–orbit coupling", "program": "dft", "known_error": "In our tests on 44 magnetic insulators of 3d metals, HSE06 missed the measured gap, mostly an edge of absorption, by 0.7 eV on average, and was usually too wide."}, "notes": ["HSE06's band edges were sought on its k-mesh, at points where the ground state's bands lie at or near their edges, and where its own levels pointed to a narrower gap. So a place that symmetry doesn't fix is usually taken from those bands, and is only rough.", "Excitations within a partly filled d shell can absorb light far below this gap.", "Coordinates of k are in the reciprocal axes of the conventional cell.", "The remaining notes are on the crystal's structure and ground state.", "r²SCAN+U can choose the wrong magnetic order, or give one to a crystal that really has none."], "values": {"band_gap_eV": 3.71, "gap_type": "indirect", "valence_top_at": "zone-boundary point k = (0.5, 0.5, 0)", "conduction_bottom_at": "near k = (0.5, 0.17, 0)", "least_direct_gap_eV": 3.79, "least_direct_gap_at": "zone-boundary point k = (0.5, 0.5, 0)", "sizes_of_the_largest_moments_within_atomic_spheres_μB": {"Mn": 3.08}}, "structure": {"cell": {"a": 12.224, "b": 5.266, "c": 10.055}, "sites": [["Ca", "16g", 0.1516, 0.2128, 0.1246], ["Mn", "8f", 0, 0.2297, 0.376], ["O", "4a", 0, 0, 0], ["O", "8f", 0, 0.0853, 0.6998], ["O", "16g", 0.1604, 0.2297, 0.3809]], "relaxed_in": "r²SCAN+U (U = 1.7 eV on Mn)", "starting_structure": "a calculated one from the Materials Project"}, "ground_state": {"method": "r²SCAN+U", "program": "dft", "energy_above_hull_meV_per_atom": 28, "band_gap_eV": 2.34, "magnetic_order": "antiferromagnetic"}, "run_times": {"this_property": ["HSE06 single point with band energies (26 atoms, 24 k-points, bands at 2 k-points, spin-polarised): 2.6 min on 16 vCPUs (Intel Xeon)."]}}